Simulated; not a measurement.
{"formula": "Pa3TeI7", "space_group": "P3m1", "property": "Bader charges", "method": {"name": "r²SCAN+rVV10, with Bader's analysis of the density", "program": "our DFT code", "known_error": "In our tests on over 100 crystals, our DFT code's and VASP's mean charges of an element differed by 0.01 e in the median, and by about 0.3 e at most, in perchlorates, where our DFT code's match a calculation with all the electrons."}, "notes": ["Sites are numbered by element in the order of the structure's list, and are given only where an element's atoms differ by 0.05 e or more.", "A Bader charge is not an oxidation state: in a salt it's usually smaller, and in an alloy it also counts how the atoms share the space.", "Our own script averages the atoms' charges, and gives any maximum of the density on a bond between two like atoms of a non-metal or metalloid to those atoms.", "The values leave out spin–orbit coupling.", "The remaining notes are on the crystal's structure and ground state.", "Few compounds of Pa have been made, so a missing competing phase is likelier than usual.", "A partly filled 5f shell has several states in r²SCAN, and a calculation can end in one that is up to 0.1 eV per atom above the lowest, with another gap and another ranking of the magnetic orders.", "r²SCAN puts the filled 5f levels of protactinium too high and the empty ones too low, so the real gap may be much wider than r²SCAN's, as it was by 1.5 to 2 eV in our tests of three dioxides.", "With spin–orbit coupling a gap in r²SCAN+rVV10 is usually too narrow, so it needn't be nearer the real one than the gap without.", "r²SCAN+rVV10 can choose the wrong magnetic order, or give one to a crystal that really has none."], "caution": "The crystal's structure or ground state is in some doubt; see the notes after the results.", "structure": {"cell": {"a": 8.28, "c": 7.279}, "sites": [["Pa", "3d", 0.1674, 0.8326, 0], ["Te", "1a", 0, 0, 0.262], ["I", "1b", "1/3", "2/3", 0.7117], ["I", "3d", 0.5057, 0.4943, 0.2617], ["I", "3d", 0.8287, 0.1713, 0.7368]], "relaxed_in": "r²SCAN+rVV10", "starting_structure": "a calculated one from the Alexandria database"}, "values": {"mean_charges_e": {"Pa": 1.73, "Te": -0.97, "I": -0.6}, "charges_of_unlike_sites_e": {"I1": -0.66, "I2": -0.59, "I3": -0.59}, "mean_basin_volumes_Å3": {"Pa": 24.4, "Te": 44.4, "I": 44.9}}, "ground_state": {"method": "r²SCAN+rVV10", "program": "our DFT code", "energy_above_hull_meV_per_atom": 54, "magnetic_order": "ferromagnetic", "kind_of_order_is_decided_in_this_method": false}, "notes_on_the_results": {"notes": ["The remaining notes are on the crystal's structure and ground state.", "The ground state's moments on protactinium are the spins alone, without the orbital moments that spin–orbit coupling brings. The real moments on protactinium, and their order, may be quite different, or they may vanish.", "The magnetic order is undecided, since the lowest states are too close to rank with confidence."]}, "run_times": {"this_property": ["Our DFT code, r²SCAN+rVV10 single point with Bader charges (11 atoms, 144 k-points, spin-polarised): 2.0 min on 16 vCPUs (Intel Xeon)."]}}